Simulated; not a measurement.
{"formula": "Bi3InSn2Se8", "space_group": "C2/m", "property": "point defect", "of": {"defect": "Sb on Sn's site"}, "method": {"name": "r²SCAN+rVV10 supercell at one k-point, searched from several starting structures in PBEsol, corrected for its size, and set against HSE06's band edges", "program": "VASP 6.6.1, with our DFT code for the band edges and the permittivity, and pydefect 0.10.1 for the correction", "known_error": "Twenty donors' levels were 0.15 eV from measured ones on average, but the seven deeper than 0.1 eV were 0.4 off and the worst 1.4; formation energies were 0.5 eV off for Schottky and Frenkel pairs, nearly all in halides, and a like calculation of neutral oxygen vacancies was 0.8 eV off."}, "notes": ["Charges from +1 to −1 were calculated, in a supercell of 70 atoms whose images lie 12.4 Å apart. There, at one mean-value k-point, away from Γ, VASP relaxed ten defect structures with PBEsol, and then, with r²SCAN+rVV10, the best at each charge that the defect held. A relaxation stops, often at its first step in the second functional, once it is predicted to gain under 4 meV more in the first or 8 meV in the second, and that gain is counted. One that runs out of steps may have up to 50 meV left. The size correction (after Kumagai and Oba) uses a static permittivity of 26 to 69 by axis.", "Only the nearest neighbours are listed, so longer bonds may be left out.", "The remaining notes are on the crystal's structure and ground state.", "Without spin–orbit coupling, the gap in r²SCAN+rVV10 of a compound of Pb, Bi or Po can be far wider than the real one, as it is in PbTe and Bi₂Te₃.", "With spin–orbit coupling a gap in r²SCAN+rVV10 is usually too narrow, so it needn't be nearer the real one than the gap without."], "caution": "Some of these results are doubtful; see the notes after them.", "values": {"host_band_gap_eV": 0.65, "stable_charges": [1, 0], "transition_levels": [{"charges": "+1/0", "above_valence_band_eV": 0.65, "below_conduction_band_eV": 0.0, "kind": "shallow donor"}], "formation_energy_with_fermi_level_at_valence_band_top_eV": {"+1": -0.5, "0": 0.15}, "formation_energy_with_fermi_level_in_mid_gap_eV": -0.17, "growth_for_these_energies": {"favours_the_defect": "most", "chemical_potentials_from_elements_at_0_K_eV": {"Sb": 0.0, "Sn": -0.44}, "in_equilibrium_with": ["the phases into which the crystal would decompose, in its place", "elemental Sb", "solid SnSe from the Materials Project", "solid In₂Se₃ (structure by analogy)", "solid InSbSe₃ from the Materials Project"]}}, "structure": {"cell": {"a": 13.636, "b": 4.123, "c": 15.429, "beta": 114.09}, "sites": [["Bi", "2a", 0, 0, 0], ["Bi", "4i", 0.3495, 0, 0.1396], ["In", "2d", 0, 0.5, 0.5], ["Sn", "4i", 0.2819, 0, 0.6428], ["Se", "4i", 0.0028, 0, 0.1918], ["Se", "4i", 0.1184, 0, 0.4648], ["Se", "4i", 0.3354, 0, 0.9365], ["Se", "4i", 0.3397, 0, 0.3209]], "relaxed_in": "r²SCAN+rVV10", "starting_structure": "a calculated one from the Open Quantum Materials Database"}, "ground_state": {"method": "r²SCAN+rVV10", "program": "our DFT code", "energy_above_hull_meV_per_atom": 8, "magnetic_order": "none"}, "notes_on_the_results": {"notes": ["Aligned by the mean electrostatic potential, HSE06's valence-band top lies 0.14 eV below r²SCAN+rVV10's, and its conduction-band bottom 0.05 eV above r²SCAN+rVV10's, whose gap is 0.46 eV with the supercell's settings. Spin–orbit coupling is left out, and may narrow that gap by up to about 1 eV. Unless it is said below, a deep level stays put while those edges move, so its depth changes by that edge's shift.", "The level (+1/0) is shallow: no deeper state of its electron was found by a search that began in PBEsol, and a hydrogen-like model with a calculated band mass of 0.18 free-electron masses binds it by under 0.01 eV.", "At a charge of +1, it has 5 Se at 2.60 to 3.21 Å, where Sn had 5 Se at 2.74 to 3.27 Å.", "These energies put the crystal 8 meV per atom above its competing phases of other formulas, which is within the functional's error, so it is taken as level with them, which narrows the chemical potentials' range or fixes them.", "At a charge of −1 the extra electrons spread widely from each of the search's usual starting structures that settled in PBEsol, whose conduction band lies too low. So four distorted starting structures were relaxed again at a k-point where that band lies 0.22 eV higher. None gave a settled structure with those electrons localised in the gap. A DX centre isn't ruled out.", "With the Fermi level less than 0.50 eV above the valence-band top its energy is below zero, so it would form until it had pushed the Fermi level back.", "The remaining notes are on the crystal's structure and ground state.", "Spin–orbit coupling takes the ground state's density of states at the Fermi level from 0.00 to 0.03 per eV per atom."]}, "run_times": {"this_property": ["Our DFT code, r²SCAN single point (14 atoms, 36 k-points): 12 s on 4 vCPUs (AMD EPYC).", "Our DFT code, r²SCAN single point (14 atoms, 135 k-points): 10 s on 16 vCPUs (Intel Xeon).", "Our DFT code, r²SCAN single point with band energies, 3 runs (14 atoms, 80 k-points): from 26 s (bands at 10 k-points) to 75 s (bands at 98 k-points) on 4 vCPUs (Intel Xeon), summing to 2.2 min.", "Our DFT code, r²SCAN single point with band energies, 3 runs (14 atoms): from 7 s (64 k-points, bands at 4 k-points) to 15 s (80 k-points, bands at 10 k-points) on 16 vCPUs, summing to 32 s.", "Our DFT code, HSE06 single point with band energies (14 atoms, 40 k-points, bands at 4 k-points): 3.2 min on 32 vCPUs (AMD EPYC).", "Our DFT code, r²SCAN DFPT Γ-point phonons, permittivity and Born charges with their ground state (14 atoms, 135 k-points, 270-point k-mesh for the density and further k-points of its own for the field's response): 5.9 min on 16 vCPUs (AMD EPYC).", "pydefect, finite-size charge corrections, 9 runs: 2 to 3 s each on 4 vCPUs (AMD EPYC), summing to 19 s.", "Its runs, timed or not, include those on the perfect crystal, and any on an element, but not those behind its hull of competing phases."]}}